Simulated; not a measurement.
{"formula": "Nb3SnH2", "space_group": "Ama2", "property": "Mössbauer parameters", "of": {"nucleus": "119Sn"}, "method": {"name": "r²SCAN", "program": "dft", "known_error": "In our tests its isomer shifts missed 27 measured ones by 0.12 mm/s on average, and its splittings were typically a quarter off, and too large for tin(II)."}, "notes": ["The parameters are for atoms at rest. Velocities are for the γ ray of 23.87 keV. The splitting has the sign of eQVzz, for the excited level's tabulated quadrupole moment Q of −132 mb (Stone, IAEA, INDC(NDS)-0833, 2021).", "The isomer shift is against CaSnO₃ or SnO₂, from the density at the nucleus by a straight line that is fitted to the measured shifts of 27 sites. How well it ranks similar crystals hasn't been tested.", "Spin–orbit coupling is left out, which can move the gradients at and beside Sn. In our tests it moved some heavy elements' by next to nothing, and Bi's in Bi₂Se₃ by over half."], "values": {"sites": {"Sn": {"isomer_shift_mm_per_s": 1.36, "quadrupole_splitting_mm_per_s": -0.14, "Vzz_1e21_V_per_m2": 1.68, "asymmetry": 0.16, "Vzz_axis": "at 31° to its shortest bond (to Nb)"}}}, "structure": {"cell": {"a": 5.432, "b": 7.676, "c": 7.656}, "sites": [["Nb", "4a", 0, 0, 0], ["Nb", "4b", 0.25, 0.1226, 0.3595], ["Nb", "4b", 0.25, 0.3704, 0.1144], ["Sn", "4b", 0.25, 0.2477, 0.742], ["H", "4a", 0, 0, 0.49], ["H", "4b", 0.25, 0.3753, 0.3682]], "relaxed_in": "r²SCAN", "starting_structure": "a calculated one from the Materials Project"}, "ground_state": {"method": "r²SCAN", "program": "dft", "energy_above_hull_meV_per_atom": 10, "magnetic_order": "none"}, "notes_on_the_results": {"notes": ["By Löwdin's projections, Sn's valence shell holds 1.20 s and 2.92 p electrons, of which the p orbital along the axis of Vzz holds 0.96 electrons, and the two across it 0.98 each on average. These counts move charge from anions to cations, so they compare only between sites with like neighbours, and to about 0.03 electron. In our tests an imbalance of under 0.2 electron followed the gradient poorly. In a few test crystals an s electron was worth about +3.6 mm/s of shift, and a p electron −0.4.", "The remaining notes are on the crystal's structure and ground state.", "The crystal lies 10 meV per atom above another structure of this formula, one from our own calculations in space group P4_2/mmc."]}, "run_times": {"this_property": ["r²SCAN single point with electric field gradients, 2 runs (12 atoms): 14 s (600 k-points) and 37 s (1,152 k-points) on 16 vCPUs (Intel Xeon).", "r²SCAN single point (12 atoms, 600 k-points): 13 s on 16 vCPUs (Intel Xeon).", "Together these used 17 vCPU-minutes."]}}